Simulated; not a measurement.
{"formula": "Sc5Ga3", "space_group": "C2/m", "property": "electric field gradients and quadrupole couplings", "method": {"name": "r²SCAN", "program": "dft", "known_error": "In our tests on 74 crystals, none a known magnet or with a U, 83 quadrupole couplings lay typically 10% from the measured ones, but small ones can be far off, and in four salts with nearly degenerate d orbitals Fe's Mössbauer splittings were mostly 1.6 to 3 times too large."}, "notes": ["The gradients are for atoms at rest. Vzz is the tensor's principal value of largest size. A coupling is the size of eQVzz/h, for the isotope's tabulated quadrupole moment Q (Stone, IAEA, INDC(NDS)-0833, 2021). A site's number counts its element's sites in the structure's order.", "The gradients are those of the magnetic state, whose order, uneven filling of the orbitals or slight distortion can give a site a gradient or an asymmetry that the structure's symmetry forbids. Where it makes a site's atoms differ, the largest is given. An NQR line leaves out the hyperfine field of that order, which would split it."], "caution": "Some of these results are doubtful; see the notes after them.", "structure": {"cell": {"a": 8.053, "b": 13.935, "c": 5.958, "beta": 91.52}, "sites": [["Sc", "4g", 0, 0.1499, 0], ["Sc", "4h", 0, 0.1825, 0.5], ["Sc", "4i", 0.2667, 0, 0.2634], ["Sc", "8j", 0.1236, 0.3798, 0.2415], ["Ga", "4i", 0.0943, 0, 0.6961], ["Ga", "8j", 0.2, 0.2989, 0.783]], "relaxed_in": "r²SCAN", "starting_structure": "a calculated one from the Materials Project"}, "values": {"sites": {"Sc1": {"Vzz_1e21_V_per_m2": 1.48, "asymmetry": 0.99, "isotope": "45Sc", "quadrupole_coupling_size_MHz": 7.86, "highest_NQR_line_MHz": 1.51}, "Sc2": {"Vzz_1e21_V_per_m2": -2.09, "asymmetry": 0.61, "isotope": "45Sc", "quadrupole_coupling_size_MHz": 11.1, "highest_NQR_line_MHz": 2.29}, "Sc3": {"Vzz_1e21_V_per_m2": 2.72, "asymmetry": 0.55, "isotope": "45Sc", "quadrupole_coupling_size_MHz": 14.5, "highest_NQR_line_MHz": 3.01}, "Sc4": {"Vzz_1e21_V_per_m2": 2.26, "asymmetry": 0.96, "isotope": "45Sc", "quadrupole_coupling_size_MHz": 12.0, "highest_NQR_line_MHz": 2.33}, "Ga1": {"Vzz_1e21_V_per_m2": 9.18, "asymmetry": 0.1, "Vzz_axis": "towards a neighbouring Ga", "isotope": "69Ga", "quadrupole_coupling_size_MHz": 38.0, "highest_NQR_line_MHz": 19.0}, "Ga2": {"Vzz_1e21_V_per_m2": 9.29, "asymmetry": 0.23, "Vzz_axis": "at 66° to its shortest bond (to Sc)", "isotope": "69Ga", "quadrupole_coupling_size_MHz": 38.4, "highest_NQR_line_MHz": 19.4}}}, "ground_state": {"method": "r²SCAN", "program": "dft", "energy_above_hull_meV_per_atom": 9, "magnetic_order": "ferromagnetic", "kind_of_order_is_decided_in_this_method": false}, "notes_on_the_results": {"notes": ["By Löwdin's projections, Ga1's p orbital along the axis of Vzz holds 0.82 electrons, and the two across it 1.06 each on average; Ga2's p orbital along the axis of Vzz holds 0.83 electrons, and the two across it 1.05 each on average. These counts move charge from anions to cations, so they compare only between sites with like neighbours, and to about 0.03 electron. In our tests such counts followed large changes of a gradient, but not always those of about 10%.", "At Sc1, Sc2, Sc3 and Sc4, a coarser mesh of k-points may change the gradient by up to a quarter, or by 0.04 × 10²¹ V/m² where it is small.", "Where the asymmetry is near 1, Vzz's sign and axis say little.", "The remaining notes are on the crystal's structure and ground state.", "DFT often gives a metal weak moments that the real one lacks, so this one's may not be real."]}, "run_times": {"this_property": ["r²SCAN single point with electric field gradients, 2 runs (16 atoms, spin-polarised): 59 s (288 k-points) and 1.9 min (576 k-points) on 16 vCPUs (AMD EPYC).", "r²SCAN single point (16 atoms, 288 k-points, spin-polarised): 81 s on 16 vCPUs (AMD EPYC).", "Together these used 67 vCPU-minutes."]}}